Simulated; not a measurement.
{"formula": "Sc2MgFeC", "space_group": "P4/mmm", "property": "plasma frequency and Fermi velocity", "method": {"name": "r²SCAN", "program": "The DFT code and BoltzTraP2 26.3.1", "known_error": "In our tests on 28 metals, its plasma frequencies missed the measured ones by 13% in the median and were mostly too high, most of all in the magnets Fe and FeSn, at 1.7 and 2.6 times the measured."}, "notes": ["BoltzTraP2 interpolated the bands from 126 irreducible k-points. The sums over the Fermi surface are at 300 K, without spin–orbit coupling. The plasma frequency is Drude's, unscreened. All electrons are taken to have one mean free path λ, which isn't calculated. Correlations that make electrons heavier are left out.", "These are the figures of the magnetic order that is given, and can change much with that order.", "The remaining notes are on the crystal's structure and ground state.", "r²SCAN puts the magnetic metals Cr, Fe and Co too low in energy beside many of their compounds, so one that has been made can seem unstable, most of all where that element is among its competing phases.", "r²SCAN can give a metal moments that are too large, or that the real one lacks, and can choose the wrong order."], "structure": {"cell": {"a": 4.661, "c": 3.748}, "sites": [["Sc", "2e", 0, 0.5, 0.5], ["Mg", "1a", 0, 0, 0], ["Fe", "1c", 0.5, 0.5, 0], ["C", "1d", 0.5, 0.5, 0.5]], "relaxed_in": "r²SCAN", "starting_structure": "a calculated one from the Alexandria database"}, "values": {"plasma_frequency_eV": 2.14, "rms_fermi_velocity_1e5_m_per_s": 3.0, "resistivity_times_mean_free_path_1e-16_ohm_m2": 35.4, "lowest_plasma_frequency_eV": 2.02, "highest_plasma_frequency_eV": 2.19, "resistivity_times_mean_free_path_along_best_axis_1e-16_ohm_m2": 34.4, "resistivity_times_mean_free_path_along_worst_axis_1e-16_ohm_m2": 37.6}, "ground_state": {"method": "r²SCAN", "program": "dft", "energy_above_hull_meV_per_atom": 96, "magnetic_order": "antiferromagnetic"}, "notes_on_the_results": {"notes": ["The plasma frequency is 2.19 eV in the ab plane and 2.02 along c, with a root mean square of 2.14. On their own k-mesh, these sums have 0.31 states per eV and atom at the Fermi level.", "The resistivity times λ is 34.4 × 10⁻¹⁶ Ω m² in the ab plane and 37.6 along c, with a harmonic mean of 35.4."]}, "run_times": {"this_property": ["r²SCAN single point with band energies, 3 runs (10 atoms, 768 k-points, spin-polarised): from 18 s (bands at 59 k-points) to 31 s (bands at 320 k-points) on 16 vCPUs (AMD EPYC), summing to 71 s.", "BoltzTraP2, band interpolation and Boltzmann transport, 2 runs (10 atoms, 10 bands): 3 s (59 irreducible k-points) and 4 s (126 irreducible k-points) on 4 vCPUs (AMD EPYC).", "Together these used 19 vCPU-minutes."]}}